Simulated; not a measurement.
{"formula": "SnO", "space_group": "P4/nmm", "property": "Seebeck coefficient against doping and temperature", "of": {"carriers": "electrons"}, "method": {"name": "Boltzmann equation at a constant relaxation time, on HSE06's bands with spin–orbit coupling, as our own script fitted them to its levels and r²SCAN's", "program": "The DFT code and BoltzTraP2 26.3.1", "known_error": "In our tests on five undoped semimetals at 300 K, it had the wrong sign in two, and missed the measured coefficients by 8 to 79 μV/K, while it gave another, Fe₂VAl, a false gap of about 1 eV. In our tests on 16 doped crystals with gaps under 1 eV in r²SCAN, it missed 66 measured coefficients by 20 μV/K in the median, and nine in ten by under 70."}, "notes": ["BoltzTraP2 interpolated the bands from 218 k-points that symmetry leaves distinct, and misses further points near the edges by about 1 meV.", "The undoped values hang on the gap, and the coefficient above all on the assumption that electrons and holes have the same relaxation time.", "Each mass is that of one parabolic band with as many electrons and the same conductivity or Seebeck coefficient. Those are of the electrons alone, and count the undoped crystal's own among them.", "The values without an axis are for grains of all orientations side by side.", "While one sign of carrier conducts, the coefficient depends on how the relaxation time changes with energy, and not on its length. The second set of values has scattering in proportion to the density of states, which in doped crystals missed measurements by more, nearly always falling short, and sometimes had the wrong sign.", "The highest power factor is sought among the dopings of 10¹⁷ to 10²¹ per cm³ that give the coefficient the carriers' own sign, and leave the Fermi level within 0.5 eV of the gap.", "Doping only moves the Fermi level in the static crystal's bands, which is crude at 10²¹ per cm³. Phonon drag and polarons are left out, and whether the crystal can be so doped or so heated isn't calculated."], "caution": "Some of these results are doubtful; see the notes after them.", "values": {"net_doping_per_cm3": [1e+18, 1e+19, 1e+20, 1e+21], "seebeck_coefficient_microvolt_per_K": {"300 K": [-389, -205, -63, null], "600 K": [-206, -251, -117, null], "900 K": [-143, -177, -154, null]}, "seebeck_coefficient_with_scattering_by_density_of_states_microvolt_per_K": {"300 K": [-346, -164, -39, null], "600 K": [-271, -226, -80, null], "900 K": [-204, -200, -113, null]}, "seebeck_coefficient_by_axis_microvolt_per_K": {"a": {"300 K": [-392, -206, -63, null], "600 K": [-254, -261, -117, null], "900 K": [-184, -205, -155, null]}, "c": {"300 K": [-378, -203, -64, null], "600 K": [-77, -216, -118, null], "900 K": [-33, -93, -152, null]}}, "conductivity_over_relaxation_time_1e18_per_ohm_m_s": {"300 K": [0.1, 1.0, 10, null], "600 K": [0.59, 1.2, 9.9, null], "900 K": [2.2, 2.5, 9.9, null]}, "conductivity_over_relaxation_time_by_axis_1e18_per_ohm_m_s": {"a": {"300 K": [0.12, 1.2, 12, null], "600 K": [0.65, 1.4, 12, null], "900 K": [2.3, 2.8, 12, null]}, "c": {"300 K": [0.071, 0.69, 6.6, null], "600 K": [0.48, 0.83, 6.5, null], "900 K": [1.8, 1.9, 6.5, null]}}, "undoped_seebeck_coefficient_microvolt_per_K": {"300 K": -331, "600 K": -184, "900 K": -138}, "undoped_seebeck_coefficient_with_scattering_by_density_of_states_microvolt_per_K": {"300 K": -480, "600 K": -272, "900 K": -204}, "undoped_seebeck_coefficient_by_axis_microvolt_per_K": {"a": {"300 K": -426, "600 K": -240, "900 K": -181}, "c": {"300 K": -96, "600 K": -41, "900 K": -25}}, "undoped_conductivity_over_relaxation_time_1e18_per_ohm_m_s": {"300 K": 0.017, "600 K": 0.55, "900 K": 2.1}, "undoped_conductivity_over_relaxation_time_by_axis_1e18_per_ohm_m_s": {"a": {"300 K": 0.018, "600 K": 0.59, "900 K": 2.3}, "c": {"300 K": 0.015, "600 K": 0.46, "900 K": 1.8}}, "undoped_carriers_of_each_sign_per_cm3": {"300 K": 1.4e+17, "600 K": 4.3e+18, "900 K": 1.7e+19}, "fermi_level_above_the_conduction_band_bottom_eV": {"300 K": [-0.05, 0.02, 0.16, null], "600 K": [-0.08, -0.03, 0.15, null], "900 K": [-0.06, -0.04, 0.13, null]}, "conductivity_mass_in_electron_masses": {"300 K": [0.27, 0.27, 0.28, null], "600 K": [0.28, 0.28, 0.28, null], "900 K": [0.28, 0.28, 0.29, null]}, "seebeck_mass_in_electron_masses": {"300 K": [0.47, 0.47, 0.46, null], "600 K": [0.47, 0.47, 0.47, null], "900 K": [0.47, 0.47, 0.48, null]}, "highest_power_factor_over_relaxation_time_1e10_W_per_m_K2_s": {"300 K": 5.0, "600 K": 14, "900 K": 25}, "doping_at_that_power_factor_per_cm3": {"300 K": 3e+19, "600 K": 8e+19, "900 K": 2e+20}, "seebeck_coefficient_at_that_power_factor_microvolt_per_K": {"300 K": -133, "600 K": -129, "900 K": -125}, "gap_of_these_bands_eV": 0.27}, "structure": {"origin_choice": 2, "cell": {"a": 3.794, "c": 4.768}, "sites": [["Sn", "2c", 0.25, 0.25, 0.2403], ["O", "2a", 0.75, 0.25, 0]], "relaxed_in": "r²SCAN+rVV10", "starting_structure": "a measured one from the Crystallography Open Database"}, "ground_state": {"method": "r²SCAN+rVV10", "program": "dft", "energy_above_hull_meV_per_atom": 39, "magnetic_order": "none"}, "notes_on_the_results": {"notes": ["The bands are r²SCAN's, corrected by a fit to HSE06's own levels at 68 k-points. Near the edges the fit misses a point that is left out of it by about 1 meV, on average.", "The bands have a gap of 0.27 eV, against a gap of 0.04 eV in r²SCAN with spin–orbit coupling.", "Within 0.3 eV of their bottom, the conduction bands have minima at M (one valley, shared by 2 bands). Valleys with a barrier of under 15 meV between them count as one.", "If the real crystal has a gap, even HSE06 may leave it too narrow or closed, since the structure was relaxed without one, which can move the bonds that set it.", "The undoped crystal's own electrons and holes change the coefficient by 10 μV/K or more up to 10¹⁹ per cm³ at 600 K and up to 10¹⁹ at 900 K, and the second set's often at heavier doping and lower temperature too. Those values hang on the gap, and on giving electrons and holes the same relaxation time.", "A null Seebeck coefficient at one doping is where the Fermi level would lie over 0.5 eV beyond the gap, which wasn't calculated.", "The remaining notes are on the crystal's structure and ground state.", "Only estimates put some other structures of this formula higher, so one may still be lower. They rest partly on a stored DFT result in the DFT code's r²SCAN+rVV10, and partly on structures that a learned potential relaxed, and DFT didn't.", "The ground state's bands, in r²SCAN+rVV10, touch or overlap only slightly, and that functional can close a real gap."]}, "run_times": {"this_property": ["r²SCAN single point, 2 runs (4 atoms): 2 s (150 k-points) and 2 s (588 k-points) on 4 vCPUs (AMD EPYC).", "r²SCAN single point with band energies, 2 runs (4 atoms, 320 k-points): 2 s (bands at 6 k-points) and 5 s (bands at 175 k-points) on 4 vCPUs (AMD EPYC).", "r²SCAN+SOC single point with band energies, 6 runs (4 atoms, 256 k-points): from 13 s (bands at 16 k-points) to 57 s (bands at 110 k-points) on 4 vCPUs, summing to 3.0 min.", "Gaussian-process model of a hybrid's correction to the bands, 3 runs: 2 s each on 4 vCPUs (AMD EPYC), summing to 6 s.", "HSE06+SOC single point with band energies, 2 runs (4 atoms, 108 k-points, light settings): 3.0 min (bands at 20 k-points) and 7.8 min (bands at 28 k-points) on 16 vCPUs.", "BoltzTraP2, band interpolation and Boltzmann transport (4 atoms, 3 bands, 218 irreducible k-points): 19 s on 4 vCPUs (AMD EPYC).", "BoltzTraP2, band interpolation and search for valleys (4 atoms, 3 bands, 218 irreducible k-points): 19 s on 4 vCPUs (AMD EPYC).", "Together these used 3.1 vCPU-hours."]}}